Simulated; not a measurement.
{"formula": "YbTe", "space_group": "Fm-3m", "property": "the optical frequencies, with the atoms that move in each", "method": {"name": "lattice dynamics at Γ, starting from the crystal as relaxed in r²SCAN0", "program": "our DFT code", "run_in": "r²SCAN0", "as_run": ["Our DFT code calculated the vibrations at Γ by perturbation theory in r²SCAN0, for the relaxed crystal."], "in_general": "The harmonic frequencies at the zone centre of the primitive cell are calculated in the ground state's own method and magnetic order, for a metal or an insulator. They leave out the longitudinal shift, anharmonicity and the rest of the zone, so they can't show that a crystal is stable. Against 15 or more crystals' measurements, r²SCAN's and HSE06's highest frequency was typically 2 or 3% off, more if soft. Our DFT code gives the force constants, or VASP the forces on displaced atoms, from which our own scripts take them. The scripts impose the crystal's symmetry and the acoustic sum rule, and find the modes."}, "notes": ["Our DFT code calculated the vibrations at Γ by perturbation theory in r²SCAN0, for the relaxed crystal."], "values": {"lowest_optical_vibration_at_Γ_in_cm⁻¹": 106, "highest_vibration_at_Γ_without_the_longitudinal_shift_in_cm⁻¹": 106}, "structure": {"cell": {"a": 6.383}, "sites": [["Yb", "4a", 0, 0, 0], ["Te", "4b", 0.5, 0.5, 0.5]], "relaxed_in": "r²SCAN0", "starting_structure": "a measured one from the Crystallography Open Database"}, "notes_on_the_results": {"notes": ["Optical vibrations at Γ in cm⁻¹: 106 (×3). Its kinetic energy is 58% Te and 42% Yb.", "Each element's frequency in cm⁻¹, if one of its atoms moved in every primitive cell, all in step, with the other atoms held, as a root mean square over sites and directions: Yb 69 and Te 81. The root mean square of all the frequencies at Γ, with the three acoustic ones as zero, is 75 cm⁻¹."]}, "run_times": {"this_calculation": ["Our DFT code, r²SCAN0 DFPT Γ-point phonons with their ground state (2 atoms, 8×8×8 k-mesh): 50 s on 32 vCPUs (AMD EPYC)."]}}